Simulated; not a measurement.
{"formula": "Ba2IrPdGa6", "space_group": "R-3m", "property": "optical response and colour of a metal", "method": {"name": "r²SCAN", "program": "dft", "known_error": "In our tests on 21 metals, its reflectance near 633 nm missed the measured one by 4 percentage points in the median, but by 19 to 28 in copper, TiN and AuAl₂, and in an earlier test by 38 in VN."}, "notes": ["The spectrum is that of independent particles, without local fields or spin–orbit coupling. The free electrons' damping isn't calculated, but taken as 0.1 eV. The transitions between bands are smeared by 0.1 eV, and their lifetimes, which would smooth peaks and dips, are left out.", "A reflectance is a flat surface's at normal incidence, and the colour is that of its mirror reflection in daylight. They and ε are means over polarisations. The film is free-standing and has that mean ε, and the sunlight is AM1.5G. The sphere is far smaller than the wavelength, and a value for a range is a mean over photon energy. The dip is the lowest clear local minimum from 390 to 750 nm, and its place is only rough.", "The lowest plasmon is taken as the first energy at which ε₁ rises through zero with an ε₂ under 2, or under 5 if that zero is sharp. The strongest peak of energy loss can lie far higher. Over 8 eV ε₁ often grazes zero, so the plasmon can be many eV wide, and another zero could have counted. Its energy hasn't been tested against measurement."], "structure": {"cell": {"a": 6.605, "c": 17.768}, "sites": [["Ba", "6c", 0, 0, 0.207], ["Ir", "3a", 0, 0, 0], ["Pd", "3b", 0, 0, 0.5], ["Ga", "18h", 0.1346, 0.8654, 0.6145]], "relaxed_in": "r²SCAN", "starting_structure": "a calculated one from the Alexandria database"}, "values": {"unscreened_plasma_energy_of_free_electrons_eV": 2.53, "least_unscreened_plasma_energy_over_polarisations_eV": 2.45, "polarisation_of_plasmon_and_onset": "none, as they are those of the mean ε", "lowest_plasmon_eV": 11.95, "interband_onset_eV": null, "reflectance_percent": {"450 nm": 54, "550 nm": 55, "633 nm": 50, "650 nm": 50}, "permittivity_at_633_nm": {"ε1": 4.0, "ε2": 17}, "dip_in_reflectance": {"wavelength_nm": 660, "reflectance_percent": 50}, "interband_ε2": {"0.5 eV": 53, "0.75 eV": 47, "1 eV": 30, "1.25 eV": 30, "1.5 eV": 27, "2 eV": 18, "3 eV": 14, "5 eV": 6.0}, "colour_CIELAB": {"L*": 78, "a*": -2, "b*": 0, "C*": 2}, "sunlight_absorbed_by_an_opaque_piece_percent": 44, "daylight_through_a_10_nm_film_percent": 23, "width_of_hyperbolic_range_eV": 0.0, "absorption_of_a_small_sphere_in_water_um2_per_um3": {"400 to 700 nm": 16, "700 to 1350 nm": 5.2}, "mean_interband_ε2_from_800_to_2500_nm": 37}, "ground_state": {"method": "r²SCAN", "program": "dft", "energy_above_hull_meV_per_atom": 32, "magnetic_order": "none"}, "notes_on_the_results": {"notes": ["The free electrons' plasma energy is 2.53 eV (2.6 across c and 2.4 along c). The mean ε₁ first rises through zero at 0.35 eV, but with an ε₂ of 65 that is too damped to count as a plasmon. The lowest zero that is sharp, or has little loss, is the plasmon at 11.95 eV.", "The mean ε₂ of the transitions between bands is already over 1 at 0.3 eV, the lowest energy that is looked at, so no onset is given. A clear window, in which it stays under 1 just above the plasmon, is looked for only where the plasmon lies under 5 eV.", "At 633 nm, by axis, ε is 8.5 + 18i across c and −5.1 + 17i along c. Depending on the polarisation, it reflects 47% across c and 58% along c, a contrast of 11 points.", "The absorption of a small sphere of it in water has no strong, clear peak between 0.5 and 5 eV, but rises to 77 μm² per μm³ by 5 eV. The sphere's plasmon needs ε₁ near −3.5 and a small ε₂.", "From 1.19 eV to 2.48 eV, ε₁ is negative for one polarisation and positive for another, and that is the widest of several such stretches. But to count as hyperbolic it has to be larger in size than ε₂ in both, and no such range is 0.05 eV wide. Within that stretch it comes nearest at 1.84 eV, where ε is 6.2 + 16i across c and −6.5 + 18i along c."]}, "run_times": {"this_property": ["r²SCAN single point with independent-particle optics (10 atoms, 320 k-points, 151 bands, k·p interpolation between the k-points): 95 s on 4 vCPUs (AMD EPYC)."]}}